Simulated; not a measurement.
{"formula": "HgZn3S4", "space_group": "Pmn2_1", "property": "Seebeck coefficient against doping and temperature", "of": {"carriers": "electrons"}, "method": {"name": "Boltzmann equation at a constant relaxation time, on r²SCAN's bands with spin–orbit coupling", "program": "The DFT code and BoltzTraP2 26.3.1"}, "notes": ["BoltzTraP2 interpolated the bands from 115 k-points that symmetry leaves distinct, and misses further points near the edges by about 2 meV.", "Each mass is that of one parabolic band with as many electrons and the same conductivity or Seebeck coefficient.", "The values without an axis are for grains of all orientations side by side.", "While one sign of carrier conducts, the coefficient depends on how the relaxation time changes with energy, and not on its length. The second set of values has scattering in proportion to the density of states, which in doped crystals missed measurements by more, nearly always falling short, and sometimes had the wrong sign.", "The highest power factor is sought among the dopings of 10¹⁷ to 10²¹ per cm³ that give the coefficient the carriers' own sign, and leave the Fermi level within 0.5 eV of the gap.", "Doping only moves the Fermi level in the static crystal's bands, which is crude at 10²¹ per cm³. Phonon drag and polarons are left out, and whether the crystal can be so doped or so heated isn't calculated.", "The remaining notes are on the crystal's structure and ground state.", "The gap in r²SCAN is typically 20 to 30% too narrow, by our tests."], "caution": "Some of these results are doubtful; see the notes after them.", "structure": {"cell": {"a": 7.788, "b": 6.739, "c": 6.4}, "sites": [["Hg", "2a", 0, 0.1646, 0], ["Zn", "2a", 0, 0.8254, 0.495], ["Zn", "4b", 0.2494, 0.3358, 0.4933], ["S", "2a", 0, 0.1605, 0.3981], ["S", "2a", 0, 0.8086, 0.86], ["S", "4b", 0.2352, 0.657, 0.3584]], "relaxed_in": "r²SCAN", "starting_structure": "a calculated one from the Alexandria database"}, "values": {"net_doping_per_cm3": [1e+18, 1e+19, 1e+20, 1e+21], "seebeck_coefficient_microvolt_per_K": {"300 K": [-274, -108, -29, null], "600 K": [-365, -180, -58, null], "900 K": [-422, -231, -85, null]}, "seebeck_coefficient_with_scattering_by_density_of_states_microvolt_per_K": {"300 K": [-223, -70, -8, null], "600 K": [-309, -129, -19, null], "900 K": [-361, -172, -33, null]}, "seebeck_coefficient_by_axis_microvolt_per_K": {"a": {"300 K": [-274, -108, -30, null], "600 K": [-366, -181, -59, null], "900 K": [-423, -232, -88, null]}, "b": {"300 K": [-273, -107, -28, null], "600 K": [-364, -179, -55, null], "900 K": [-420, -229, -81, null]}, "c": {"300 K": [-274, -108, -29, null], "600 K": [-366, -181, -59, null], "900 K": [-423, -232, -87, null]}}, "conductivity_over_relaxation_time_1e18_per_ohm_m_s": {"300 K": [0.15, 1.4, 10, null], "600 K": [0.14, 1.3, 10, null], "900 K": [0.13, 1.2, 9.8, null]}, "conductivity_over_relaxation_time_by_axis_1e18_per_ohm_m_s": {"a": {"300 K": [0.15, 1.4, 11, null], "600 K": [0.14, 1.3, 10, null], "900 K": [0.13, 1.2, 10, null]}, "b": {"300 K": [0.14, 1.3, 9.1, null], "600 K": [0.12, 1.2, 8.9, null], "900 K": [0.11, 1.1, 8.5, null]}, "c": {"300 K": [0.16, 1.6, 12, null], "600 K": [0.15, 1.5, 11, null], "900 K": [0.14, 1.4, 11, null]}}, "undoped_seebeck_coefficient_microvolt_per_K": {"900 K": -687}, "undoped_seebeck_coefficient_with_scattering_by_density_of_states_microvolt_per_K": {"900 K": -973}, "undoped_seebeck_coefficient_by_axis_microvolt_per_K": {"a": {"900 K": -651}, "b": {"900 K": -646}, "c": {"900 K": -758}}, "undoped_conductivity_over_relaxation_time_1e18_per_ohm_m_s": {"900 K": 0.0001}, "undoped_conductivity_over_relaxation_time_by_axis_1e18_per_ohm_m_s": {"a": {"900 K": 0.0001}, "b": {"900 K": 9.2e-05}, "c": {"900 K": 0.00011}}, "undoped_carriers_of_each_sign_per_cm3": {"900 K": 670000000000000.0}, "fermi_level_above_the_conduction_band_bottom_eV": {"300 K": [-0.01, 0.08, 0.36, null], "600 K": [-0.09, 0.06, 0.35, null], "900 K": [-0.19, 0.01, 0.33, null]}, "conductivity_mass_in_electron_masses": {"300 K": [0.19, 0.2, 0.27, null], "600 K": [0.2, 0.21, 0.28, null], "900 K": [0.22, 0.23, 0.29, null]}, "seebeck_mass_in_electron_masses": {"300 K": [0.18, 0.18, 0.21, null], "600 K": [0.18, 0.19, 0.21, null], "900 K": [0.19, 0.19, 0.21, null]}, "highest_power_factor_over_relaxation_time_1e10_W_per_m_K2_s": {"300 K": 1.7, "600 K": 4.5, "900 K": 8.0}, "doping_at_that_power_factor_per_cm3": {"300 K": 7e+18, "600 K": 2e+19, "900 K": 4e+19}, "seebeck_coefficient_at_that_power_factor_microvolt_per_K": {"300 K": -131, "600 K": -136, "900 K": -138}, "gap_of_these_bands_eV": 1.75}, "ground_state": {"method": "r²SCAN", "program": "dft", "energy_above_hull_meV_per_atom": 16, "magnetic_order": "none"}, "notes_on_the_results": {"notes": ["The bands have a gap of 1.75 eV, against a gap of 1.75 eV without spin–orbit coupling.", "Within 0.3 eV of their bottom, the conduction bands have minima at Γ (one valley).", "The undoped values hang on the gap, and the coefficient above all on the assumption that electrons and holes have the same relaxation time. At 900 K they hold only for a perfect crystal, since a real one's defects can outnumber so few carriers. At 900 K the coefficient can be tens of μV/K off, since the sums count no state over 18 kT from the Fermi level. At 300 and 600 K the gap is too wide for the sums to give them.", "A null Seebeck coefficient at one doping is where the Fermi level would lie over 0.5 eV beyond the gap, which wasn't calculated."], "on_the_method": {"known_error": "In our only tests with gaps over 1 eV in r²SCAN, on three oxides and TiCoSb, whose gaps reach 2.2 eV, it fell short of all 14 measured coefficients, typically by a third."}}, "run_times": {"this_property": ["r²SCAN+SOC single point with band energies, 4 runs (16 atoms, 36 k-points): from 22 s (bands at 4 k-points) to 70 s (bands at 69 k-points) on 16 vCPUs (AMD EPYC), summing to 3.0 min.", "BoltzTraP2, band interpolation and Boltzmann transport (16 atoms, 18 bands, 115 irreducible k-points): 11 s on 4 vCPUs (AMD EPYC).", "BoltzTraP2, band interpolation and search for valleys (16 atoms, 18 bands, 115 irreducible k-points): 7 s on 4 vCPUs (AMD EPYC).", "Together these used 49 vCPU-minutes."]}}